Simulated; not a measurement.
{"material": "amorphous SiO₂/largely crystalline HfO₂ with an oxide layer of 50% Mg and 50% Nb, at 10.9×10¹⁴ cations/cm²", "family": "thinner and thicker dipole layers between amorphous silica and largely crystalline hafnia", "design": {"dopant": "Mg", "codopant": "Nb", "share": 50, "cations": 12}, "added_cations_1e14_per_cm2": {"Mg": 5.44, "Nb": 5.44}, "method": "Learned potentials made this structure. NEP89 quenched the two films, and PET-MAD relaxed them, and then, with every mass set to 25 u, melted the middle of the stack at 5000 K, held it at 3200 K for 4.5 ps, cooled it to 1400 K in 9 ps and then to 100 K, and relaxed it. r²SCAN at 500 eV (PAW, Γ point, dipole correction) then relaxed it for up to 12 steps, towards 0.12 eV/Å. Atoms tagged 0 stayed where the potentials put them, and those tagged 2 moved as one body. The undoped stacks' and crystalline oxides' values were calculated beforehand in the DFT code, with the same PAW files. A threshold shift is the vacuum step of a blank, which is the same stack with a layer of HfO₂, less this stack's. The blank's layer has as many cations as this one. What HSE06 adds to the blank is taken from a blank with eight. No cell was tested for whether bonds still join the silica to the hafnia.", "check_against_measurements": "At this dose the method failed its check. With La, Al and Y, mean shifts from the blank were 0.37 V off, where predicting no shift gives 0.29, though the three came out in the measured order. From the stack with no layer, which wasn't the check's zero, they were 0.20 V off. The measured values were interpolated or scaled from other doses, and the other elements and quantities are unchecked at this one. Measured with Mg alone, in other stacks: −0.2 V (Ritzenthaler et al., ICICDT 2015) and −0.5 V (Sato et al., VLSI Symposium 2008), both at unknown doses. No measured shift was compared for Nb.", "limits": "There is no silicon channel, gate metal or fixed charge, and the layer was put at the interface by hand. The potentials have no explicit long-range electrostatics. PET-MAD's energies favour large dipoles more than r²SCAN's do, so it probably exaggerates differences between layers. The slab's free faces can set its gap. The melt's height is fixed by an assumed volume for each oxide, which the added thickness mostly repeats.", "note": "This is one small glass. Its step scatters from glass to glass by 0.6 to 1.2 V, depending on the layer, so only the mean of many is a prediction. A state's shares are as the DFT code divides it among the atoms, and another division would give other shares.", "zero_of_the_shifts": "The blank only adds HfO₂ to HfO₂, which should shift nothing, yet its vacuum step lies 0.41 ± 0.05 V from that of the stack with no layer, for an unknown cause. So the zero of these shifts is unsure by about that much, and those from the blank were mostly more negative than the measured ones. This layer's mean shift is negative from the blank and positive from the stack with no layer, so the calculation doesn't show which way it moves a threshold.", "threshold_shift_of_all_cells_V": {"mean": -0.16, "standard_error": 0.075, "cells": 128, "mean_from_the_stack_with_no_layer": 0.25}, "r2SCAN": {"vacuum_step_hafnia_less_silica_eV": -2.429, "slab_gap_eV": 2.239, "highest_filled_state_shares": {"Si": 0.04, "O": 0.94, "Hf": 0.0, "Mg": 0.01, "Nb": 0.0}, "lowest_empty_state_shares": {"Si": 0.0, "O": 0.32, "Hf": 0.05, "Mg": 0.0, "Nb": 0.63}, "threshold_shift_V": 0.805, "largest_force_left_eV_per_angstrom": 1.09, "dopants": {"Mg": {"effective_coordination_number": 4.06, "oxygen_bond_angstrom": 2.0, "share_of_its_oxygens_on_Si": 0.54, "share_of_its_oxygens_on_Hf": 0.38}, "Nb": {"effective_coordination_number": 4.69, "oxygen_bond_angstrom": 1.927, "share_of_its_oxygens_on_Si": 0.31, "share_of_its_oxygens_on_Hf": 0.42}}, "Si_O_Si_bridges": 39, "oxygens_on_one_Si": 18, "O_O_bonds": 0}, "structure_from_the_learned_potentials": {"cell_angstrom": [10.5, 10.5, 30.0], "elements": "Si Si O O O O Si Si O Si Si Si O O Si O O O O O Si Si Si O Si Si O O Si Si O Si O O O O O Si Si O O O O O O O O O O O Si O Si O O O Si O O O Si O O O O O O O O Si Si O O O O O Hf Hf Hf O O O Hf O O O O O Hf O Hf O Hf O O O O Hf O O Hf O Hf Hf Hf O O Hf Hf O Hf O O O O O Hf O O O O O Hf Hf Hf O Hf O Hf O O O O O O Hf O O O O O Hf O Hf O Mg O Mg O Mg O Nb O O O O Nb Mg Nb Mg O Mg O O O O O O O O O O Nb O Nb O Nb", "tags": "111011101000100000101010100111110001000011100110010010100101111001100101112111111212122221212121122212221112112222121112212121122211112222221121111111111111111111111111111111111", "positions_angstrom": [[2.019, 9.725, 12.482], [8.25, 0.902, 9.166], [1.858, 5.715, 9.476], [2.651, 1.291, 7.177], [3.037, 10.208, 13.64], [8.746, 10.44, 12.497], [1.338, 7.533, 14.347], [8.625, 1.405, 6.067], [7.742, 7.08, 12.944], [2.862, 2.906, 7.107], [1.826, 6.92, 8.46], [10.411, 3.842, 6.018], [2.541, 6.455, 14.111], [6.499, 3.457, 7.341], [7.624, 4.631, 7.385], [4.256, 3.054, 6.186], [7.015, 5.874, 6.561], [8.949, 10.359, 5.645], [4.171, 7.61, 10.06], [7.37, 8.236, 5.519], [9.898, 0.684, 11.54], [3.783, 0.12, 7.214], [2.371, 4.245, 9.936], [3.461, 9.398, 6.183], [6.947, 7.66, 11.564], [7.291, 8.768, 8.725], [8.755, 1.414, 7.711], [8.722, 4.218, 18.771], [10.286, 3.777, 11.634], [7.454, 4.818, 10.497], [9.808, 2.234, 11.934], [6.442, 2.269, 11.266], [2.096, 7.242, 5.314], [6.136, 8.044, 7.835], [7.091, 1.838, 5.581], [4.698, 4.185, 16.372], [9.135, 4.276, 6.93], [0.604, 6.722, 5.801], [6.324, 7.329, 6.372], [3.176, 3.6, 8.566], [5.311, 1.211, 11.411], [0.84, 0.191, 12.006], [7.616, 2.002, 10.148], [7.843, 4.937, 8.948], [9.776, 2.42, 5.436], [7.7, 8.196, 10.206], [1.732, 8.341, 9.257], [1.421, 3.504, 6.601], [3.222, 7.095, 7.637], [8.867, 4.55, 11.2], [3.409, 7.758, 6.159], [8.639, 8.682, 7.766], [6.958, 6.475, 14.232], [4.869, 7.239, 5.65], [1.238, 8.37, 12.986], [10.0, 7.893, 5.536], [8.78, 8.806, 6.118], [3.04, 9.605, 11.22], [7.026, 10.352, 8.973], [6.557, 6.15, 10.957], [3.492, 3.047, 16.169], [1.688, 8.455, 15.681], [0.945, 3.583, 10.465], [5.224, 0.85, 6.99], [3.758, 9.966, 8.675], [0.209, 4.502, 12.968], [3.446, 4.458, 11.071], [0.204, 5.249, 5.181], [0.657, 6.54, 7.419], [3.239, 8.842, 9.757], [5.748, 2.313, 6.469], [9.551, 0.349, 9.995], [6.407, 0.754, 19.299], [6.231, 6.078, 21.041], [7.947, 2.519, 24.814], [7.707, 5.234, 14.945], [7.398, 6.014, 19.362], [4.812, 4.301, 20.701], [4.682, 7.838, 20.708], [0.713, 7.896, 19.0], [1.319, 0.71, 19.26], [2.697, 6.024, 24.807], [10.028, 7.815, 20.668], [10.388, 2.522, 24.757], [6.74, 9.681, 17.405], [7.949, 6.018, 24.809], [2.69, 9.523, 24.811], [10.342, 7.775, 22.8], [9.093, 7.771, 24.386], [0.782, 4.028, 19.172], [6.506, 9.519, 23.286], [1.002, 2.535, 21.141], [9.094, 0.768, 24.389], [0.966, 6.067, 21.043], [7.62, 4.266, 22.997], [5.949, 7.894, 19.071], [8.976, 9.737, 20.63], [3.84, 0.77, 24.387], [5.092, 0.769, 22.802], [7.622, 0.767, 23.0], [2.351, 2.502, 19.293], [5.093, 7.768, 22.8], [3.84, 7.772, 24.384], [3.843, 4.271, 24.388], [7.385, 9.405, 19.421], [6.256, 9.451, 21.128], [2.367, 2.916, 17.299], [1.257, 6.024, 23.28], [0.259, 7.628, 16.97], [3.706, 6.053, 21.03], [6.507, 6.018, 23.285], [7.621, 7.77, 22.998], [5.092, 4.269, 22.804], [10.344, 0.77, 22.801], [0.893, 9.456, 21.183], [10.389, 6.023, 24.754], [2.273, 6.064, 19.462], [3.271, 7.742, 19.183], [9.352, 6.2, 17.256], [2.37, 7.774, 22.992], [2.372, 0.773, 22.995], [3.731, 9.677, 20.793], [6.506, 2.516, 23.287], [7.459, 2.55, 19.334], [1.254, 9.524, 23.281], [3.709, 2.467, 20.856], [4.88, 0.808, 20.738], [10.385, 9.524, 24.756], [1.257, 2.522, 23.283], [2.695, 2.523, 24.812], [8.957, 5.899, 20.789], [5.42, 5.841, 13.885], [1.03, 0.63, 16.312], [4.054, 1.11, 18.696], [5.131, 9.519, 24.754], [9.094, 4.268, 24.384], [5.137, 2.519, 24.76], [5.139, 6.023, 24.76], [7.942, 9.519, 24.819], [2.371, 4.272, 22.997], [6.264, 2.529, 21.117], [10.024, 4.177, 20.768], [10.343, 4.268, 22.798], [10.32, 0.79, 20.628], [2.932, 3.829, 14.834], [4.564, 5.941, 10.818], [7.178, 2.39, 12.804], [4.808, 10.175, 12.456], [1.402, 5.864, 17.445], [9.669, 5.022, 14.435], [6.244, 4.211, 19.218], [5.698, 7.877, 16.91], [6.624, 7.718, 15.292], [6.21, 3.828, 10.878], [8.502, 7.745, 19.238], [9.147, 1.195, 18.561], [7.701, 0.885, 13.75], [2.154, 9.386, 19.63], [5.37, 0.71, 17.368], [2.799, 10.229, 15.585], [0.02, 6.803, 14.953], [6.638, 4.332, 16.62], [9.579, 9.273, 16.994], [4.203, 6.849, 16.278], [5.789, 8.555, 12.103], [8.711, 1.104, 15.377], [4.153, 1.544, 16.006], [3.381, 4.38, 19.24], [6.186, 0.069, 14.108], [6.588, 2.265, 17.277], [8.935, 2.469, 20.782], [6.579, 6.199, 17.436], [9.822, 0.588, 16.817], [4.417, 9.543, 16.721], [10.342, 4.648, 17.513], [10.038, 3.702, 16.039], [3.903, 5.512, 14.94]]}, "structure_after_r2SCAN": {"cell_angstrom": [10.5, 10.5, 30.0], "elements": "Si Si O O O O Si Si O Si Si Si O O Si O O O O O Si Si Si O Si Si O O Si Si O Si O O O O O Si Si O O O O O O O O O O O Si O Si O O O Si O O O Si O O O O O O O O Si Si O O O O O Hf Hf Hf O O O Hf O O O O O Hf O Hf O Hf O O O O Hf O O Hf O Hf Hf Hf O O Hf Hf O Hf O O O O O Hf O O O O O Hf Hf Hf O Hf O Hf O O O O O O Hf O O O O O Hf O Hf O Mg O Mg O Mg O Nb O O O O Nb Mg Nb Mg O Mg O O O O O O O O O O Nb O Nb O Nb", "tags": "111011101000100000101010100111110001000011100110010010100101111001100101112111111212122221212121122212221112112222121112212121122211112222221121111111111111111111111111111111111", "positions_angstrom": [[2.263, 9.926, 12.412], [8.273, 0.889, 9.15], [1.856, 5.709, 9.473], [2.651, 1.291, 7.177], [3.359, 10.453, 13.471], [8.868, 10.465, 12.45], [1.935, 7.722, 14.283], [8.625, 1.405, 6.067], [8.195, 7.198, 12.783], [2.862, 2.906, 7.107], [1.826, 6.92, 8.46], [10.411, 3.842, 6.018], [3.198, 6.756, 13.973], [6.499, 3.457, 7.341], [7.624, 4.631, 7.385], [4.256, 3.054, 6.186], [7.015, 5.874, 6.561], [8.949, 10.359, 5.645], [4.299, 7.621, 10.076], [7.37, 8.236, 5.519], [10.016, 0.681, 11.463], [3.783, 0.12, 7.214], [2.406, 4.25, 9.922], [3.461, 9.398, 6.183], [7.146, 7.699, 11.58], [7.291, 8.768, 8.725], [8.755, 1.414, 7.711], [9.979, 4.339, 18.67], [10.373, 3.777, 11.584], [7.533, 4.864, 10.505], [9.888, 2.219, 11.941], [6.573, 2.348, 11.252], [2.096, 7.242, 5.314], [6.136, 8.044, 7.835], [7.091, 1.838, 5.581], [5.343, 4.358, 16.183], [9.135, 4.276, 6.93], [0.604, 6.722, 5.801], [6.324, 7.329, 6.372], [3.176, 3.6, 8.566], [5.487, 1.261, 11.432], [0.987, 0.254, 11.889], [7.711, 2.042, 10.115], [7.843, 4.937, 8.948], [9.776, 2.42, 5.436], [7.773, 8.22, 10.173], [1.785, 8.314, 9.312], [1.421, 3.504, 6.601], [3.222, 7.095, 7.637], [8.95, 4.532, 11.174], [3.409, 7.758, 6.159], [8.639, 8.682, 7.766], [7.552, 6.65, 14.166], [4.869, 7.239, 5.65], [1.616, 8.544, 12.985], [10.0, 7.893, 5.536], [8.78, 8.806, 6.118], [3.213, 9.674, 11.13], [7.026, 10.352, 8.973], [6.672, 6.194, 11.036], [4.123, 3.261, 15.939], [2.326, 8.677, 15.577], [0.983, 3.528, 10.395], [5.224, 0.85, 6.99], [3.758, 9.966, 8.675], [0.396, 4.5, 12.862], [3.487, 4.472, 11.045], [0.204, 5.249, 5.181], [0.657, 6.54, 7.419], [3.312, 8.802, 9.722], [5.748, 2.313, 6.469], [9.613, 0.345, 9.943], [7.532, 1.072, 18.961], [7.436, 6.313, 20.618], [9.125, 2.8, 24.507], [8.346, 5.462, 14.913], [8.719, 6.133, 18.906], [6.025, 4.595, 20.353], [5.819, 8.128, 20.417], [1.784, 8.157, 18.737], [2.452, 0.978, 18.991], [3.875, 6.304, 24.501], [11.12, 8.101, 20.391], [11.566, 2.803, 24.45], [7.608, 9.999, 17.043], [9.127, 6.298, 24.502], [3.868, 9.804, 24.505], [11.52, 8.055, 22.493], [10.271, 8.052, 24.08], [2.011, 4.404, 19.024], [7.684, 9.8, 22.98], [2.178, 2.79, 20.847], [10.272, 1.049, 24.082], [2.16, 6.382, 20.78], [8.798, 4.546, 22.69], [6.911, 8.432, 18.751], [10.112, 10.012, 20.237], [5.018, 1.051, 24.08], [6.271, 1.05, 22.495], [8.8, 1.047, 22.694], [3.497, 2.753, 19.114], [6.271, 8.049, 22.493], [5.019, 8.053, 24.077], [5.021, 4.552, 24.082], [8.468, 9.711, 19.003], [7.437, 9.754, 20.821], [3.002, 3.265, 17.116], [2.435, 6.305, 22.974], [0.938, 7.882, 16.889], [4.88, 6.305, 20.704], [7.685, 6.299, 22.979], [8.799, 8.051, 22.692], [6.271, 4.55, 22.497], [11.522, 1.051, 22.494], [2.039, 9.724, 20.892], [11.568, 6.304, 24.447], [3.424, 6.297, 19.167], [4.382, 8.0, 18.894], [10.32, 6.21, 17.299], [3.549, 8.055, 22.686], [3.55, 1.054, 22.688], [4.866, 9.961, 20.498], [7.684, 2.797, 22.98], [8.665, 2.749, 19.157], [2.432, 9.804, 22.975], [4.898, 2.764, 20.626], [6.029, 1.076, 20.402], [11.563, 9.804, 24.449], [2.435, 2.803, 22.977], [3.874, 2.804, 24.506], [10.159, 6.197, 20.509], [6.031, 5.987, 13.85], [1.906, 0.913, 16.088], [5.132, 1.478, 18.406], [6.31, 9.8, 24.448], [10.272, 4.548, 24.077], [6.316, 2.8, 24.454], [6.317, 6.304, 24.453], [9.12, 9.8, 24.513], [3.55, 4.553, 22.69], [7.446, 2.828, 20.842], [11.173, 4.447, 20.517], [11.521, 4.549, 22.492], [11.472, 1.022, 20.354], [3.498, 4.127, 14.694], [4.675, 5.894, 10.761], [7.346, 2.551, 12.745], [4.942, 10.159, 12.162], [2.42, 6.142, 17.099], [10.274, 5.183, 14.466], [7.434, 4.36, 18.792], [6.376, 8.218, 16.786], [7.283, 7.948, 15.155], [6.263, 3.885, 10.842], [9.564, 8.014, 18.909], [10.211, 1.53, 18.245], [8.21, 1.23, 13.71], [3.29, 9.65, 19.302], [6.358, 1.031, 16.877], [3.549, 10.457, 15.416], [0.693, 6.917, 14.947], [7.238, 4.607, 16.566], [10.368, 9.624, 16.804], [4.956, 7.016, 16.238], [6.083, 8.641, 12.253], [9.684, 1.495, 14.952], [4.734, 1.763, 15.779], [4.573, 4.62, 18.915], [6.876, 0.608, 14.786], [7.448, 2.523, 16.776], [10.101, 2.67, 20.613], [7.386, 6.501, 17.364], [10.688, 0.935, 16.462], [5.154, 9.732, 16.542], [11.611, 4.74, 17.285], [10.965, 3.821, 15.895], [4.515, 5.783, 14.885]]}, "run_times": ["melt and quench of 2 cells with the learned potential PET-MAD, 64 runs (177 atoms): 2,523 to 6,088 s each on 4 vCPUs (AMD EPYC, Intel Xeon).", "r²SCAN relaxation, 128 runs (177 atoms): 108 to 919 s each on 16 vCPUs (AMD EPYC, Intel Xeon).", "HSE06 single point, 4 runs (177 atoms): 481 to 632 s each on 16 vCPUs (AMD EPYC)."]}